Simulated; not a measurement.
{"formula": "Mg2HgSe3", "space_group": "Cc", "property": "point defect", "of": {"defect": "Mg vacancy", "site": ["Mg", "4a", 0.0043, 0.2491, 0.5003]}, "method": {"name": "HSE06 supercell at one k-point, with the atoms held where r²SCAN+rVV10 left them after a search in PBEsol, and corrected for its size", "program": "VASP 6.6.1, with our DFT code for the band gap and the permittivities, and pydefect 0.10.1 for the correction", "known_error": "This sort of defect wasn't checked systematically, but donors' levels deeper than 0.1 eV were 0.3 eV from measured ones on average, and anion vacancies' 0.5 eV; it binds localised holes less deeply than our study in r²SCAN, by up to 2 eV in the widest gaps."}, "notes": ["Charges from +4 to −2 were calculated, in a supercell of 48 atoms whose images lie 11.2 Å apart. There, at one mean-value k-point, away from Γ, VASP relaxed 46 defect structures with PBEsol, and then, with r²SCAN+rVV10, the best at each charge that the defect held. A relaxation stops, often at its first step in the second functional, once it is predicted to gain under 4 meV more in the first or 8 meV in the second, and that gain is counted. One that runs out of steps may have up to 50 meV left. The size correction (after Kumagai and Oba) uses a static permittivity of 9.6 to 10.8 by axis. Of two sites it is on the one that is lowest at a charge of −2, by 0.01 eV in PBEsol. Its other charges were started only there, and on another site its levels may differ.", "The remaining notes are on the crystal's structure and ground state.", "The gap in r²SCAN+rVV10 is typically 20 to 30% too narrow, by our tests."], "caution": "Some of these results are doubtful; see the notes after them.", "structure": {"cell": {"a": 7.337, "b": 12.709, "c": 7.361, "beta": 109.6}, "sites": [["Mg", "4a", 0, 0.0821, 0], ["Mg", "4a", 0.0043, 0.2491, 0.5003], ["Hg", "4a", 0.0036, 0.4137, -0.0001], ["Se", "4a", 0.3707, 0.0876, 0.116], ["Se", "4a", 0.3745, 0.2571, 0.6309], ["Se", "4a", 0.3896, 0.4161, 0.1309]], "relaxed_in": "r²SCAN+rVV10", "starting_structure": "a calculated one from the Alexandria database"}, "values": {"host_band_gap_eV": 2.2, "stable_charges": [3, 2, 0, -2], "transition_levels": [{"charges": "+3/+2", "above_valence_band_eV": 0.0, "below_conduction_band_eV": 2.2}, {"charges": "+2/0", "above_valence_band_eV": 0.9, "below_conduction_band_eV": 1.3}, {"charges": "0/-2", "above_valence_band_eV": 1.02, "below_conduction_band_eV": 1.18}]}, "ground_state": {"method": "r²SCAN+rVV10", "program": "our DFT code", "energy_above_hull_meV_per_atom": 33, "magnetic_order": "none"}, "notes_on_the_results": {"notes": ["VASP then ran HSE06 on seven of the defect's structures and on the perfect cell, with the atoms held. Those are the states that were stable in r²SCAN or might become so, and the hybrid hasn't tested any other charge. The valence-band top is the perfect cell's highest level, moved by r²SCAN's step from its k-point to the true top, and the gap of 2.2 eV is HSE06's by our DFT code. These values leave out spin–orbit coupling, which narrows the ground state's gap by 0.10 eV.", "As the Fermi level rises through the gap, the defect's charge goes from +3 to +2, then 0, then −2. (+3/+2) lies 0.00 eV above the valence-band top and 2.20 eV below the conduction-band bottom. (+2/0) lies 0.90 eV above the valence-band top and 1.30 eV below the conduction-band bottom. It takes more than one electron at once (negative U), and there the charge +1 lies 0.53 eV higher. (0/−2) lies 1.02 eV above the valence-band top and 1.18 eV below the conduction-band bottom. It takes more than one electron at once (negative U), and there the charge −1 lies 0.13 eV higher.", "Counting from the valence-band top, the study from r²SCAN+rVV10's energies, in the same gap, has (+2/−1) unsettled at 0.70 eV; (−1/−2) at 1.26 eV. That study's energy at a charge of −1 isn't plain r²SCAN's, whose self-interaction tends to spread a carrier. The trapped hole's energy is taken from its orbital, as calculated in the same structure without that carrier.", "At a charge of −2, its 4 nearest Se (at first 2.56 Å away) move about 0.2 Å inwards. At a charge of 0, one Se atom nearby moves 1.1 Å towards the site, and then has 1 Se at 2.41 Å and 2 Hg at 2.68 to 2.73 Å, while one other Se atom moves 0.6 Å towards the site. At a charge of +2, one Se atom nearby moves 3.2 Å, into the empty site, and then has 3 Se at 2.55 to 2.62 Å. At a charge of +3, with one unpaired electron and 90% of the atoms' spin on four Se, one Se atom nearby moves 2.7 Å, into the empty site, and then has 3 Se at 2.50 to 2.53 Å.", "With self-interaction taken out, the study in r²SCAN traps a hole 1.26 eV from the valence-band top, at a charge of −1. Methods can differ by half an eV or more on such a carrier, even on one structure.", "At a charge of +4 and 0 at least one starting structure didn't settle, or rearranged the whole cell, and is left out. At a charge of 0 or above, the vacancy's holes can bond the anions around it in many ways. So further starting structures brought those anions together, or moved one towards the empty site. The most promising new structures, if any, were also relaxed in r²SCAN+rVV10, and count where it finds them clearly lower. A still lower one isn't ruled out. That near the valence-band top, and at so high a charge, (+3/+2) may not lie in the gap at all, given the error of the correction for the cell's size.", "At a charge of +2 and +3 it has in effect become Se on Mg's site beside a vacancy of Se. No barrier to that change was calculated, so a plain vacancy may persist, with other levels. Only the nearest neighbours are listed, so longer bonds may be left out."]}, "run_times": {"this_property": ["Our DFT code, r²SCAN single point, 2 runs (12 atoms): 9 s (3×3×3 k-mesh) and 46 s (5×5×5 k-mesh) on 4 vCPUs.", "Our DFT code, r²SCAN single point with band energies, 2 runs (12 atoms, 3×3×3 k-mesh): 12 s (bands at 13 k-points) and 52 s (bands at 78 k-points) on 4 vCPUs.", "Our DFT code, HSE06 single point with band energies (12 atoms, 3×3×3 k-mesh, bands at 2 k-points): 83 s on 16 vCPUs (AMD EPYC).", "Our DFT code, r²SCAN single point with band energies (12 atoms, 4×4×4 k-mesh, bands at 4 k-points): 14 s on 4 vCPUs (AMD EPYC 9R45).", "Our DFT code, r²SCAN DFPT Γ-point phonons, permittivity and Born charges with their ground state (12 atoms, 60 k-points, further k-points of its own for the field's response): 4.9 min on 4 vCPUs (AMD EPYC 9R45).", "pydefect, finite-size charge corrections, 55 runs: 2 to 3 s each on 4 vCPUs (AMD EPYC), summing to 2.0 min.", "Its runs, timed or not, include those on the perfect crystal, and the semilocal search for the defect's structures."]}}